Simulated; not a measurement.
{"formula": "Pd2Pt8Zn", "space_group": "C2/m", "property": "relaxed structure and formation energy", "method": {"name": "r²SCAN", "program": "dft", "known_error": "On alloys and other crystals with few anions or none in our tests, it missed measured formation enthalpies by 0.05 eV per atom and volumes by 1.5% on average. Its competing phases and elements may have used any of our builds. Put on one zero, their energies agreed within 0.13 meV per atom in nine of ten, but about one magnetic run in fifty ended in another state."}, "notes": ["A learned potential took the relaxation's first steps, and DFT finished it. No distortion of lower symmetry was looked for, except any that an order of spins or orbitals brings, so the crystal may be unstable against one.", "The values with spin–orbit coupling rest on a further run, with no atom moved. All the others leave it out.", "The hull is built from a list of measured and predicted phases of these elements, in the same method. Most of those were relaxed by a learned potential and then loosely by DFT, which in a few left the potential's cell as it was.", "In our tests the cohesive energies of 22 transition metals missed by 0.4 eV per atom on average, and a compound carries its elements' errors in proportion.", "The states at the Fermi level are averaged over about 0.1 eV.", "A label such as Pt1 counts that element's sites, in the structure's order.", "The formation energy is relative to fcc Pd (ferromagnetic in r²SCAN, unlike the real metal; the moments lower that metal by about 10 meV per Pd atom), fcc Pt and hcp Zn.", "Our list of phases has no other structure of this formula, so none was compared."], "values": {"formation_energy_eV_per_atom": -0.158, "energy_above_hull_meV_per_atom": 9, "cohesive_energy_eV_per_atom": 5.17, "band_gap_eV": 0.0, "states_at_fermi_level_per_eV_per_atom": 1.16, "unenhanced_sommerfeld_coefficient_mJ_per_K2_per_mol_of_atoms": 2.74, "density_g_per_cm3": 18.48, "volume_Å3_per_atom": 15.02, "magnetic_order": "none", "formation_energy_with_spin_orbit_eV_per_atom": -0.151, "band_gap_with_spin_orbit_eV": 0.0, "states_at_fermi_level_with_spin_orbit_per_eV_per_atom": 1.13, "dimensions_of_bonding": 3, "is_polar": false, "nearest_neighbours_Å": {"Pt–Zn": 2.7, "Pt–Pt": 2.73, "Pd–Pt": 2.74}, "neighbours": {"Pd": "10 Pt at 2.74 to 2.84 Å and 2 Pd at 2.78 Å [cuboctahedron]", "Pt1": "1 Zn at 2.70 Å, 8 Pt at 2.73 to 2.87 Å and 3 Pd (2 at 2.76 and 1 at 2.79 Å) [cuboctahedron]", "Pt2": "8 Pt at 2.73 to 2.87 Å, 1 Zn at 2.75 Å and 3 Pd (2 at 2.78 and 1 at 2.79 Å) [cuboctahedron]", "Pt3": "7 Pt (5 at 2.73, 1 at 2.75 and 1 at 2.83 Å), 2 Zn at 2.73 Å and 3 Pd (1 at 2.79 and 2 at 2.84 Å) [cuboctahedron]", "Pt4": "9 Pt at 2.73 to 2.82 Å, 1 Pd at 2.74 Å and 2 Zn at 2.77 Å [cuboctahedron]", "Zn": "12 Pt at 2.70 to 2.77 Å [cuboctahedron]"}, "shortest_distances_of_other_pairs_Å": {"Zn–Zn": 3.9, "Pd–Zn": 3.97}, "lowest_mixture_of_other_formulas": [{"formula": "Pd2Pt9Zn", "space_group": "P4/mmm", "share_of_atoms": 0.818, "formation_energy_eV_per_atom": -0.155, "structure_is_from": "Alexandria"}, {"formula": "Pd2Pt5Zn", "space_group": "I4/mmm", "share_of_atoms": 0.182, "formation_energy_eV_per_atom": -0.222, "structure_is_from": "Alexandria"}], "energy_above_that_mixture_meV_per_atom": 9}, "structure": {"cell": {"a": 14.165, "b": 3.898, "c": 6.207, "beta": 105.3}, "sites": [["Pd", "4i", 0.2762, 0, 0.3669], ["Pt", "4i", 0.0901, 0, 0.4409], ["Pt", "4i", 0.1802, 0, 0.9122], ["Pt", "4i", 0.3668, 0, 0.8249], ["Pt", "4i", 0.4549, 0, 0.2731], ["Zn", "2a", 0, 0, 0]], "relaxed_in": "r²SCAN", "before_relaxation": {"source": "a calculated one from the Alexandria database", "space_group": "C2/m", "cell": {"a": 14.27, "b": 3.941, "c": 6.246, "beta": 105.17}, "sites": [["Pd", "4i", 0.2758, 0, 0.3667], ["Pt", "4i", 0.0901, 0, 0.4426], ["Pt", "4i", 0.1803, 0, 0.9113], ["Pt", "4i", 0.3665, 0, 0.8247], ["Pt", "4i", 0.455, 0, 0.2726], ["Zn", "2a", 0, 0, 0]]}}, "notes_on_the_results": {"notes": ["The relaxed crystal is itself among the listed phases, one from Alexandria.", "No lower state came from starting with parallel or opposed spins."]}, "run_times": {"relaxation_and_ground_state": ["The learned potential PET-MAD, first guess at the structure, which DFT may not use (11 atoms): 12 s on 4 vCPUs (Intel Xeon).", "r²SCAN single point, 11 runs (11 atoms): from 10 s (200 k-points, light settings) to 70 s (200 k-points, spin-polarised, light settings) on 4 vCPUs, summing to 6.8 min.", "r²SCAN single point, 10 runs (11 atoms): from 7 s (200 k-points, spin-polarised, light settings) to 39 s (600 k-points) on 16 vCPUs, summing to 2.3 min.", "r²SCAN relaxation (11 atoms, 225 k-points, 5 steps): 7 s on 16 vCPUs (AMD EPYC).", "r²SCAN relaxation (11 atoms, 600 k-points, 4 steps): 38 s on 4 vCPUs (AMD EPYC 9R45).", "r²SCAN single point with band energies (11 atoms, 336 k-points, bands at 372 k-points): 20 s on 16 vCPUs (AMD EPYC).", "r²SCAN single point with density of states (11 atoms, 135 k-points, 1,080-point k-mesh for the density of states): 14 s on 16 vCPUs (Intel Xeon).", "r²SCAN+SOC single point with density of states (11 atoms, 135 k-points, 1,080-point k-mesh for the density of states): 83 s on 16 vCPUs (Intel Xeon).", "Together these used 1.7 vCPU-hours."]}}